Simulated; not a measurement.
{"formula": "IrSi3", "space_group": "P6_3mc", "property": "the elastic constants, and the bulk, shear and Young's moduli, in HSE06", "method": {"name": "small strains in HSE06, starting from the crystal as relaxed in HSE06", "program": "dft", "run_in": "HSE06", "as_run": ["There are no elastic constants in HSE06. A strained cell's energy doesn't fit a stress that is linear in the strain, as happens near an instability. That was in r²SCAN at the hybrid's lattice, where the cells are first relaxed, so none was run in the hybrid."], "in_general": "The crystal is relaxed in HSE06, with D3 dispersion if its ground state is in HSE06+D3 or has layers, chains or molecules, and strained slightly along each independent direction, in its magnetic order. Each cell's atoms are relaxed on a coarse k-mesh, and r²SCAN's change of stress on a fine one corrects for that, except in magnetic, correlated or nearly gapless insulators. The moduli are Hill's means at 0 K. The DFT code relaxes the crystal and each strained cell's atoms, and gives the stresses. Our own scripts combine them and fit the constants."}, "values": {"bulk_modulus_in_HSE06_in_GPa": null, "shear_modulus_in_HSE06_in_GPa": null, "Young's_modulus_in_HSE06_in_GPa": null}, "structure": {"cell": {"a": 4.727, "c": 6.338}, "sites": [["Ir", "2b", "1/3", "2/3", 0], ["Si", "6c", 0.1674, 0.8326, 0.3274]], "relaxed_in": "HSE06", "starting_structure": "a calculated one from the Materials Project"}, "notes_on_the_results": {"notes": ["There are no elastic constants in HSE06. A strained cell's energy doesn't fit a stress that is linear in the strain, as happens near an instability. That was in r²SCAN at the hybrid's lattice, where the cells are first relaxed, so none was run in the hybrid."]}, "run_times": {"this_calculation": ["r²SCAN relaxation in a fixed cell for the elastic constants, 10 runs (8 atoms, 2,156 k-points, spin-polarised): from 46 s (5 steps) to 20 min (14 steps) on 16 vCPUs, summing to 64 min."]}}